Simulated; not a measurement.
{"formula": "PbNb2O6", "space_group": "R3", "property": "piezoelectric response", "method": {"name": "r²SCAN, from the Berry phases and stresses of strained cells, the Born charges and the vibrations at Γ, at 0 K", "program": "dft", "known_error": "In our tests of r²SCAN on three crystals like wurtzite, d₃₃ was 2 to 20% from the measured one, and a soft crystal's coefficients, or those whose electrons' and atoms' parts largely cancel, can be much further off."}, "notes": ["The values leave out spin–orbit coupling.", "The remaining notes are on the crystal's structure and ground state.", "The crystal's structure is within 0.1 Å of space group R-3.", "In a wide-gap oxide of Ti, V, Nb, Ta, Mo or W, the gap in r²SCAN is typically 0 to 15% below the measured edge of absorption, by our tests."], "structure": {"cell": {"a": 10.515, "c": 11.62}, "sites": [["Pb", "3a", 0, 0, 0], ["Pb", "3a", 0, 0, 0.3177], ["Pb", "3a", 0, 0, 0.6392], ["Nb", "9b", 0.0043, 0.6526, 0.838], ["Nb", "9b", 0.0186, 0.3377, 0.1352], ["O", "9b", 0.0017, 0.2806, 0.3173], ["O", "9b", 0.0283, 0.5143, 0.4545], ["O", "9b", 0.0546, 0.669, 0.9892], ["O", "9b", 0.0951, 0.1908, 0.1304], ["O", "9b", 0.1808, 0.362, 0.5184], ["O", "9b", 0.1917, 0.0962, 0.5099]], "relaxed_in": "r²SCAN", "starting_structure": "a calculated one from the Materials Project"}, "values": {"largest_longitudinal_e_C_per_m2": null, "largest_longitudinal_d_pC_per_N": null, "largest_shear_d_pC_per_N": null, "size_of_hydrostatic_d_pC_per_N": null, "largest_longitudinal_g_mV_m_per_N": null, "largest_thickness_coupling_k2_percent": null, "largest_shear_thickness_coupling_k2_percent": null, "largest_clamped_film_e31f_C_per_m2": null, "largest_harvesting_figure_GPa": null, "e_C_per_m2": null, "d_pC_per_N": null}, "ground_state": {"method": "r²SCAN", "program": "dft", "energy_above_hull_meV_per_atom": 0, "magnetic_order": "none"}, "notes_on_the_results": {"notes": ["No reliable coefficients were found. A vibration at Γ is imaginary, at 43i cm⁻¹, so in r²SCAN the crystal would distort, unless zero-point motion or heat holds it. The response to a strain is given only at a minimum. That vibration's kinetic energy is 84% Pb and 12% O."]}, "run_times": {"this_property": ["r²SCAN DFPT Γ-point phonons, permittivity and Born charges with their ground state (27 atoms, 32 k-points, further k-points of its own for the field's response): 89 s on 16 vCPUs (AMD EPYC)."]}}